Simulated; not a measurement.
{"formula": "Ba5Si6", "space_group": "Cmmm", "property": "optical response and colour of a metal", "method": {"name": "r²SCAN", "program": "dft", "known_error": "In our tests on 21 metals, its reflectance near 633 nm missed the measured one by 4 percentage points in the median, but by 19 to 28 in copper, TiN and AuAl₂, and in an earlier test by 38 in VN."}, "notes": ["The spectrum is that of independent particles, without local fields or spin–orbit coupling. The free electrons' damping isn't calculated, but taken as 0.1 eV. The transitions between bands are smeared by 0.1 eV, and their lifetimes, which would smooth peaks and dips, are left out.", "A reflectance is a flat surface's at normal incidence, and the colour is that of its mirror reflection in daylight. They and ε are means over polarisations. The film is free-standing and has that mean ε, and the sunlight is AM1.5G. The sphere is far smaller than the wavelength, and a value for a range is a mean over photon energy. The dip is the lowest clear local minimum from 390 to 750 nm, and its place is only rough.", "The lowest plasmon is taken as the first energy at which ε₁ rises through zero with an ε₂ under 2, or under 5 if that zero is sharp. The strongest peak of energy loss can lie far higher. Over 8 eV ε₁ often grazes zero, so the plasmon can be many eV wide, and another zero could have counted. Its energy hasn't been tested against measurement."], "values": {"unscreened_plasma_energy_of_free_electrons_eV": 2.39, "least_unscreened_plasma_energy_over_polarisations_eV": 1.23, "polarisation_of_plasmon_and_onset": "along a", "lowest_plasmon_eV": 10.93, "interband_onset_eV": null, "reflectance_percent": {"450 nm": 39, "550 nm": 35, "633 nm": 36, "650 nm": 35}, "permittivity_at_633_nm": {"ε1": 7.0, "ε2": 8.9}, "dip_in_reflectance": {"wavelength_nm": 690, "reflectance_percent": 33}, "interband_ε2": {"0.5 eV": 20, "0.75 eV": 19, "1 eV": 22, "1.25 eV": 12, "1.5 eV": 9.1, "2 eV": 8.8, "3 eV": 14, "5 eV": 6.2}, "colour_CIELAB": {"L*": 66, "a*": 2, "b*": -5, "C*": 5}, "sunlight_absorbed_by_an_opaque_piece_percent": 59, "daylight_through_a_10_nm_film_percent": 42, "width_of_hyperbolic_range_eV": 0.0, "absorption_of_a_small_sphere_in_water_um2_per_um3": {"400 to 700 nm": 12, "700 to 1350 nm": 8.3}, "mean_interband_ε2_from_800_to_2500_nm": 17}, "structure": {"cell": {"a": 4.116, "b": 31.195, "c": 5.084}, "sites": [["Ba", "2a", 0, 0, 0], ["Ba", "4i", 0, 0.3877, 0], ["Ba", "4j", 0, 0.1961, 0.5], ["Si", "4i", 0, 0.2722, 0], ["Si", "4j", 0, 0.08, 0.5], ["Si", "4j", 0, 0.4611, 0.5]], "relaxed_in": "r²SCAN", "starting_structure": "a calculated one from the Alexandria database"}, "ground_state": {"method": "r²SCAN", "program": "dft", "energy_above_hull_meV_per_atom": 13, "magnetic_order": "none"}, "notes_on_the_results": {"notes": ["The free electrons' plasma energy is 2.39 eV (3.5 along a, 1.2 along b and 1.8 along c). The plasmon is given for light polarised along a, where the crystal conducts best. That polarisation's ε₁ first rises through zero at 1.57 eV, but with an ε₂ of 11 that is too damped to count as a plasmon. The lowest zero that is sharp, or has little loss, is the plasmon at 10.93 eV.", "Up to 8 eV, the mean ε₂ of the transitions between bands has a local peak of 15 at 3.2 eV. For light polarised along a, the ε₂ of the transitions between bands is already over 1 at 0.3 eV, the lowest energy that is looked at, so no onset is given. A clear window, in which it stays under 1 just above the plasmon, is looked for only where the plasmon lies under 5 eV.", "At 633 nm, depending on the polarisation, it reflects 37% along a, 34% along b and 35% along c, a contrast of 3 points.", "The absorption of a small sphere of it in water has no strong, clear peak between 0.5 and 5 eV, but rises to 81 μm² per μm³ by 5 eV. The sphere's plasmon needs ε₁ near −3.5 and a small ε₂.", "From 3.19 eV to 5.42 eV, ε₁ is negative for one polarisation and positive for another, and that is the widest of several such stretches. But to count as hyperbolic it has to be larger in size than ε₂ in both, and no such range is 0.05 eV wide. Within that stretch it comes nearest at 3.65 eV, where ε is −4.3 + 13i along a, −1.9 + 14i along b and 3.3 + 9.9i along c."]}, "run_times": {"this_property": ["r²SCAN single point with independent-particle optics (11 atoms, 336 k-points, 168-point k-mesh for the optics, 153 bands, k·p interpolation between the k-points): 43 s on 16 vCPUs (AMD EPYC)."]}}